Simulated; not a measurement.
{"series": "Ions by the loss of F from MFCl4, in the gas", "what_changes": "the central atom, M", "about": "These values are gathered from the members' own records, and the series may have further members that aren't given here. A pair of members is compared in the methods that have both. The methods disagree on it if two put it in opposite orders, each by more than any stated margin, and it's otherwise too close to tell if one is within that margin. Signs are counted likewise. A percentage is null where the mean size is within the margin. Agreement between methods doesn't show that they're right.", "quantities": [{"quantity": "the threshold at 0 K of dissociative attachment, with the electron on what is lost, in eV", "methods_and_checks": ["A threshold is the least energy that an electron has to bring for the parts at rest, with no barrier or resonance calculated, and a negative one means that the step gives out energy. Single points in PySCF, in a triple-zeta basis with diffuse functions (quadruple zeta for CCSD(T)), on ωB97X-D3(BJ) structures, with a shared spin–orbit shift and, unless the value is vertical, zero-point energy. A member may never have been made. Each ion has the lowest form that any start reached. Other isomers weren't searched for, and may lie lower. Thresholds of attachment aren't checked against measurements."], "members": [{"member": "e⁻ + NbFCl4 → NbCl4 + F⁻", "ωB97M-V": 1.08, "PBE0-D3(BJ)": 1.19, "r²SCAN-D4": 1.47, "B2GP-PLYP-D3(BJ)": 1.22, "CCSD(T)": 1.21}, {"member": "e⁻ + TaFCl4 → TaCl4 + F⁻", "ωB97M-V": 1.94, "PBE0-D3(BJ)": 2.02, "r²SCAN-D4": 2.22, "B2GP-PLYP-D3(BJ)": 2.04, "CCSD(T)": 2.02}, {"member": "e⁻ + MoFCl4 → MoCl4 + F⁻", "ωB97M-V": -0.13, "PBE0-D3(BJ)": 0.01, "r²SCAN-D4": 0.29, "B2GP-PLYP-D3(BJ)": 0.02, "CCSD(T)": -0.02}, {"member": "e⁻ + WFCl4 → WCl4 + F⁻", "ωB97M-V": 0.9, "PBE0-D3(BJ)": 1.01, "r²SCAN-D4": 1.21, "B2GP-PLYP-D3(BJ)": 0.99, "CCSD(T)": 0.95}], "agreement": {"margin": 0.05, "all methods": {"on_each_member's_sign": {"agree": 3, "disagree": 1}, "on_each_pair's_order": {"agree": 6, "disagree": 0}}, "PBE0-D3(BJ) against ωB97M-V": {"on_each_member's_sign": {"agree": 3, "disagree": 0, "too_close_to_tell": 1}, "on_each_pair's_order": {"agree": 6, "disagree": 0}, "mean_difference": 0.11, "mean_absolute_difference_as_percent_of_the_mean_size": 10.9, "mean_absolute_difference_in_changes_between_members_as_percent_of_their_mean_size": 2.8}, "r²SCAN-D4 against ωB97M-V": {"on_each_member's_sign": {"agree": 3, "disagree": 1}, "on_each_pair's_order": {"agree": 6, "disagree": 0}, "mean_difference": 0.35, "mean_absolute_difference_as_percent_of_the_mean_size": 34.6, "mean_absolute_difference_in_changes_between_members_as_percent_of_their_mean_size": 7.8}, "B2GP-PLYP-D3(BJ) against ωB97M-V": {"on_each_member's_sign": {"agree": 3, "disagree": 0, "too_close_to_tell": 1}, "on_each_pair's_order": {"agree": 6, "disagree": 0}, "mean_difference": 0.12, "mean_absolute_difference_as_percent_of_the_mean_size": 11.9, "mean_absolute_difference_in_changes_between_members_as_percent_of_their_mean_size": 3.4}, "CCSD(T) against ωB97M-V": {"on_each_member's_sign": {"agree": 3, "disagree": 0, "too_close_to_tell": 1}, "on_each_pair's_order": {"agree": 6, "disagree": 0}, "mean_difference": 0.0925, "mean_absolute_difference_as_percent_of_the_mean_size": 9.1, "mean_absolute_difference_in_changes_between_members_as_percent_of_their_mean_size": 4.2}}}, {"quantity": "the threshold at 0 K of dissociative ionisation, in eV", "methods_and_checks": ["A threshold is the least energy that an electron has to bring for the parts at rest, with no barrier or resonance calculated, and a negative one means that the step gives out energy. Single points in PySCF, in a triple-zeta basis with diffuse functions (quadruple zeta for CCSD(T)), on ωB97X-D3(BJ) structures, with a shared spin–orbit shift and, unless the value is vertical, zero-point energy. A member may never have been made. Each ion has the lowest form that any start reached. Other isomers weren't searched for, and may lie lower. The check that follows covers only the members that are marked as within it. On 16 measured thresholds of dissociative ionisation (of halomethanes, three hydrides and three carbonyls), ωB97M-V is off by a mean of 0.25 eV (2.1%), which passes the limit of 3% that was set beforehand, as do its trends."], "members": [{"member": "e⁻ + NbFCl4 → NbCl4⁺ + F + 2 e⁻", "ωB97M-V": 12.34, "PBE0-D3(BJ)": 12.18, "r²SCAN-D4": 12.35, "B2GP-PLYP-D3(BJ)": 12.2, "CCSD(T)": 12.29}, {"member": "e⁻ + TaFCl4 → TaCl4⁺ + F + 2 e⁻", "ωB97M-V": 12.53, "PBE0-D3(BJ)": 12.37, "r²SCAN-D4": 12.53, "B2GP-PLYP-D3(BJ)": 12.42, "CCSD(T)": 12.49}, {"member": "e⁻ + MoFCl4 → MoCl4⁺ + F + 2 e⁻", "ωB97M-V": 12.18, "PBE0-D3(BJ)": 12.03, "r²SCAN-D4": 12.2, "B2GP-PLYP-D3(BJ)": 11.98, "CCSD(T)": 12.12}, {"member": "e⁻ + WFCl4 → WCl4⁺ + F + 2 e⁻", "ωB97M-V": 12.49, "PBE0-D3(BJ)": 12.32, "r²SCAN-D4": 12.46, "B2GP-PLYP-D3(BJ)": 12.32, "CCSD(T)": 12.42}], "agreement": {"margin": 0.05, "all methods": {"on_each_member's_sign": {"agree": 4, "disagree": 0}, "on_each_pair's_order": {"agree": 5, "disagree": 0, "too_close_to_tell": 1}}, "PBE0-D3(BJ) against ωB97M-V": {"on_each_member's_sign": {"agree": 4, "disagree": 0}, "on_each_pair's_order": {"agree": 5, "disagree": 0, "too_close_to_tell": 1}, "mean_difference": -0.16, "mean_absolute_difference_as_percent_of_the_mean_size": 1.3, "mean_absolute_difference_in_changes_between_members_as_percent_of_their_mean_size": 5.0}, "r²SCAN-D4 against ωB97M-V": {"on_each_member's_sign": {"agree": 4, "disagree": 0}, "on_each_pair's_order": {"agree": 5, "disagree": 0, "too_close_to_tell": 1}, "mean_difference": 0.0, "mean_absolute_difference_as_percent_of_the_mean_size": 0.1, "mean_absolute_difference_in_changes_between_members_as_percent_of_their_mean_size": 13.3}, "B2GP-PLYP-D3(BJ) against ωB97M-V": {"on_each_member's_sign": {"agree": 4, "disagree": 0}, "on_each_pair's_order": {"agree": 5, "disagree": 0, "too_close_to_tell": 1}, "mean_difference": -0.155, "mean_absolute_difference_as_percent_of_the_mean_size": 1.3, "mean_absolute_difference_in_changes_between_members_as_percent_of_their_mean_size": 25.0}, "CCSD(T) against ωB97M-V": {"on_each_member's_sign": {"agree": 4, "disagree": 0}, "on_each_pair's_order": {"agree": 5, "disagree": 0, "too_close_to_tell": 1}, "mean_difference": -0.055, "mean_absolute_difference_as_percent_of_the_mean_size": 0.4, "mean_absolute_difference_in_changes_between_members_as_percent_of_their_mean_size": 8.3}}}, {"quantity": "the threshold at 0 K of dissociative attachment, with the electron on what remains, in eV", "methods_and_checks": ["A threshold is the least energy that an electron has to bring for the parts at rest, with no barrier or resonance calculated, and a negative one means that the step gives out energy. Single points in PySCF, in a triple-zeta basis with diffuse functions (quadruple zeta for CCSD(T)), on ωB97X-D3(BJ) structures, with a shared spin–orbit shift and, unless the value is vertical, zero-point energy. A member may never have been made. Each ion has the lowest form that any start reached. Other isomers weren't searched for, and may lie lower. Thresholds of attachment aren't checked against measurements."], "members": [{"member": "e⁻ + NbFCl4 → NbCl4⁻ + F", "note": "CCSD(T) is unsure, since its triples move it by 0.72 eV for this value.", "ωB97M-V": 1.72, "PBE0-D3(BJ)": 1.86, "r²SCAN-D4": 2.34, "B2GP-PLYP-D3(BJ)": 2.08, "CCSD(T)": 1.97}, {"member": "e⁻ + TaFCl4 → TaCl4⁻ + F", "note": "The singlet of TaCl4⁻ lies too close to its triplet to be sure of its spin.", "ωB97M-V": 3.35, "PBE0-D3(BJ)": 3.45, "r²SCAN-D4": 3.81, "B2GP-PLYP-D3(BJ)": 3.65, "CCSD(T)": 3.54}, {"member": "e⁻ + MoFCl4 → MoCl4⁻ + F", "note": "CCSD(T) is unsure, since its triples move it by 0.83 eV for this value.", "ωB97M-V": 0.28, "PBE0-D3(BJ)": 0.54, "r²SCAN-D4": 1.08, "B2GP-PLYP-D3(BJ)": 0.71, "CCSD(T)": 0.49}, {"member": "e⁻ + WFCl4 → WCl4⁻ + F", "ωB97M-V": 1.94, "PBE0-D3(BJ)": 2.1, "r²SCAN-D4": 2.53, "B2GP-PLYP-D3(BJ)": 2.25, "CCSD(T)": 2.03}], "agreement": {"margin": 0.05, "all methods": {"on_each_member's_sign": {"agree": 4, "disagree": 0}, "on_each_pair's_order": {"agree": 6, "disagree": 0}}, "PBE0-D3(BJ) against ωB97M-V": {"on_each_member's_sign": {"agree": 4, "disagree": 0}, "on_each_pair's_order": {"agree": 6, "disagree": 0}, "mean_difference": 0.165, "mean_absolute_difference_as_percent_of_the_mean_size": 9.1, "mean_absolute_difference_in_changes_between_members_as_percent_of_their_mean_size": 5.3}, "r²SCAN-D4 against ωB97M-V": {"on_each_member's_sign": {"agree": 4, "disagree": 0}, "on_each_pair's_order": {"agree": 6, "disagree": 0}, "mean_difference": 0.617, "mean_absolute_difference_as_percent_of_the_mean_size": 33.9, "mean_absolute_difference_in_changes_between_members_as_percent_of_their_mean_size": 11.1}, "B2GP-PLYP-D3(BJ) against ωB97M-V": {"on_each_member's_sign": {"agree": 4, "disagree": 0}, "on_each_pair's_order": {"agree": 6, "disagree": 0}, "mean_difference": 0.35, "mean_absolute_difference_as_percent_of_the_mean_size": 19.2, "mean_absolute_difference_in_changes_between_members_as_percent_of_their_mean_size": 4.7}, "CCSD(T) against ωB97M-V": {"on_each_member's_sign": {"agree": 4, "disagree": 0}, "on_each_pair's_order": {"agree": 6, "disagree": 0}, "mean_difference": 0.185, "mean_absolute_difference_as_percent_of_the_mean_size": 10.2, "mean_absolute_difference_in_changes_between_members_as_percent_of_their_mean_size": 5.3}}}]}